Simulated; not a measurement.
{"formula": "SrThBr6", "space_group": "Pmma", "property": "dielectric response", "method": {"name": "r²SCAN perturbation theory for the field, and r²SCAN+rVV10 finite displacements for the vibrations, at 0 K", "program": "dft", "known_error": "In our tests against measurements, in r²SCAN, electronic permittivities of main-group and closed-shell compounds were typically 4% too high (65 crystals), and static ones under 20 were 4% off (85, mostly measured at room temperature)."}, "notes": ["The indices and the reflectance, at normal incidence, hold well below the gap and above the vibrations, and the polarisability is by Clausius and Mossotti's relation. A single permittivity is a mean over directions, and the single index and the reflectance follow from the mean electronic permittivity. The principal indices are listed lowest first, and the birefringence is their spread.", "Tensors have x along a and y in the plane of a and b, and a Born tensor is that of the atom at its site's listed position, with a row for each direction of the field. An element's sites are numbered in the structure's order.", "The listed frequencies are harmonic, at Γ and transverse, with each degenerate set given once. Stability away from Γ wasn't calculated.", "The values leave out spin–orbit coupling.", "The remaining notes are on the crystal's structure and ground state.", "The gap of a halide in r²SCAN+rVV10 is typically 25 to 35% too narrow, by our tests.", "With spin–orbit coupling a gap in r²SCAN+rVV10 is usually too narrow, so it needn't be nearer the real one than the gap without."], "structure": {"cell": {"a": 9.215, "b": 4.387, "c": 11.785}, "sites": [["Sr", "2e", 0.25, 0, 0.2379], ["Th", "2f", 0.25, 0.5, 0.7657], ["Br", "2e", 0.25, 0, 0.592], ["Br", "2f", 0.25, 0.5, 0.0487], ["Br", "4i", 0.0672, 0, 0.8638], ["Br", "4j", 0.0491, 0.5, 0.3483]], "relaxed_in": "r²SCAN+rVV10", "starting_structure": "a calculated one from the Materials Project"}, "values": {"static_permittivity": 9.86, "electronic_permittivity": 4.15, "ionic_permittivity": 5.71, "refractive_index": 2.04, "principal_refractive_indices": [1.963, 2.044, 2.103], "birefringence": 0.139, "reflectance_below_the_gap": 0.117, "electronic_polarisability_Å3_per_formula_unit": 29.1, "static_permittivity_tensor": [[10.4, 0, 0], [0, 12.4, 0], [0, 0, 6.75]], "electronic_permittivity_tensor": [[4.18, 0, 0], [0, 4.42, 0], [0, 0, 3.85]], "born_charges_e": [{"site": "Sr", "mean": 2.64, "tensor": [[3.14, 0, 0], [0, 2.63, 0], [0, 0, 2.14]]}, {"site": "Th", "mean": 5.1, "tensor": [[4.71, 0, 0], [0, 6.68, 0], [0, 0, 3.9]]}, {"site": "Br1", "mean": -1.28, "tensor": [[-0.41, 0, 0], [0, -2.1, 0], [0, 0, -1.33]]}, {"site": "Br2", "mean": -1.34, "tensor": [[-0.77, 0, 0], [0, -1.28, 0], [0, 0, -1.98]]}, {"site": "Br3", "mean": -1.25, "tensor": [[-1.31, 0, 0.2], [0, -1.87, 0], [0.25, 0, -0.57]]}, {"site": "Br4", "mean": -1.3, "tensor": [[-2.02, 0, -0.28], [0, -1.1, 0], [-0.26, 0, -0.79]]}], "infrared_active_frequencies_cm-1": [60, 62, 70, 80, 92, 94, 94, 114, 115, 123, 124, 125, 133, 141, 145, 148, 154, 154, 172], "permittivity_that_each_adds": [0.07, 0.0, 0.48, 0.44, 0.47, 0.41, 0.12, 0.05, 1.51, 0.64, 0.52, 0.14, 0.08, 0.56, 0.0, 0.04, 0.12, 0.06, 0.01], "other_optical_frequencies_cm-1": [31, 34, 46, 64, 66, 67, 79, 91, 92, 92, 99, 102, 104, 107, 121, 125, 129, 131, 132, 132, 139, 144, 154, 169, 171, 179], "highest_polar_longitudinal_frequency_cm-1": 188}, "ground_state": {"method": "r²SCAN+rVV10", "program": "dft", "energy_above_hull_meV_per_atom": 32, "magnetic_order": "none"}, "notes_on_the_results": {"notes": ["Light that passes straight through the layers has indices of 2.044 and 2.103, which differ by 0.058.", "For a field straight across the layers the static permittivity is 6.75. Of the 5.71 that the ions add to the mean permittivity, 1.51 comes from the vibration at 115 cm⁻¹ (kinetic energy 64% Br, 22% Sr and 15% Th), 0.64 from that at 123 cm⁻¹ (46% Sr, 43% Br and 11% Th) and 0.56 from that at 141 cm⁻¹ (68% Br and 28% Sr). The lowest vibration that adds 0.1 or more is at 70 cm⁻¹ (45% Th, 32% Sr and 23% Br), and adds 0.48. The polar vibrations' mean frequency, weighted by what each adds and taken over inverse squares, is 103 cm⁻¹.", "The lowest optical vibration's kinetic energy is 55% Br, 32% Th and 13% Sr, and the highest one's 94% Br.", "The structure's symmetry forbids piezoelectricity."]}, "run_times": {"this_property": ["r²SCAN+rVV10 finite-difference Γ-point phonons with their ground state (16 atoms, 36 k-points): 1.8 min on 16 vCPUs (AMD EPYC).", "r²SCAN DFPT permittivity and Born charges with their ground state (16 atoms, 36 k-points, further k-points of its own for the field's response): 12 s on 16 vCPUs (AMD EPYC).", "Together these used 32 vCPU-minutes."]}}